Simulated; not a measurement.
{"formula": "Ba2OsO5(OH)", "space_group": "Cm", "property": "refractive index and optical absorption", "method": {"name": "r²SCAN by independent particles, moved to HSE06's gap, without excitons, local fields, phonons or spin–orbit coupling", "program": "dft", "known_error": "We have no test on magnets, and in our tests on 54 other crystals with direct gaps over 1.2 eV, it missed the refractive index measured below the gap by 3% on average."}, "notes": ["Spin–orbit coupling, which is left out, may change the gap and this spectrum.", "The onsets share the error of HSE06's gap. In our one test on a magnet of a 4d or 5d metal HSE06's gap was about 2 eV wider than the measured one, and in 44 magnetic insulators of 3d metals it missed by 0.7 eV on average.", "The remaining notes are on the crystal's structure and ground state.", "The magnetic orders were compared without spin–orbit coupling, which is strong on Os, and can change which is lowest.", "r²SCAN can choose the wrong magnetic order, or give one to a crystal that really has none."], "caution": "Some of these results are doubtful; see the notes after them.", "values": {"refractive_index_at_long_wavelengths": 2.18, "electronic_permittivity": 4.73, "refractive_index_at_589_nm": 2.27, "refractive_index_at_589_nm_by_polarisation": {"at 28° from a": 2.16, "along b": 2.27, "at 15° from c": 2.37}, "birefringence_at_long_wavelengths": 0.202, "birefringence_at_589_nm": 0.203, "abbe_number": null, "onset_of_direct_absorption_at_1_per_μm_eV": 1.53, "onset_above_band_gap_eV": 0.04, "onset_of_direct_absorption_at_10_per_μm_eV": 2.33, "direct_absorption_at_589_nm_per_μm": 2.5, "efficiency_of_an_ideal_solar_cell_0.5_μm_thick_by_direct_absorption_percent": 23.5}, "structure": {"cell": {"a": 8.005, "b": 9.055, "c": 5.479, "beta": 133.03}, "sites": [["Ba", "4b", 0, 0.2367, 0], ["Os", "2a", 0.5013, 0, 0.5041], ["O", "2a", 0.1829, 0, 0.3986], ["O", "2a", 0.2842, 0, 0.0513], ["O", "2a", 0.6197, 0, 0.9236], ["O", "2a", 0.7565, 0, 0.5733], ["O", "4b", 0.4972, 0.2108, 0.5021], ["H", "2a", 0.1889, 0, 0.5813]], "relaxed_in": "r²SCAN", "starting_structure": "a calculated one from the Alexandria database"}, "ground_state": {"method": "r²SCAN", "program": "dft", "energy_above_hull_meV_per_atom": 0, "magnetic_order": "antiferromagnetic"}, "notes_on_the_results": {"notes": ["Every transition is moved up by 1.17 eV, which makes the least direct gap 1.49 eV, as in HSE06. That is also its band gap.", "The transition across r²SCAN's least direct gap is forbidden or nearly so: its Kane energy 2|p|²/m is under 0.01 eV. No transition at that point up to 3.0 eV higher has a mean Kane energy of 1 eV.", "Some polarisation reaches 1 per μm at 1.52 eV, and each has done so by 2.01 eV. But they don't all reach it at once until 2.30 eV.", "Up to 8 eV, the mean ε₂, smoothed by 0.1 eV, has 5 peaks, of which the lowest in energy and the most prominent are 0.67 at 1.7 eV, 1.4 at 2.4 eV, 6.5 at 4.4 eV and 6.0 at 5.0 eV.", "Light of 589 nm lies above the direct gap, so the index there is the real part of a complex one, which we haven't tested and which can change fast with the wavelength. The mean index doesn't rise from 656 nm to 486, where it is 2.22 and 2.10, so it has no Abbe number.", "Sunlight (AM1.5G) offers 29.2 mA/cm² above the band gap of 1.49 eV, of which a film 500 nm thick on a mirror, with no reflection at its front, absorbs 21.5. With only the radiative loss of a perfect absorber with that gap, a film's efficiency would be 23.5%. That is as uncertain as the absorption near the edge.", "The shift exceeds the gap that it corrects, so the strength of the absorption near the edge is uncertain. Where that absorption is strong, the index is uncertain too, even at long wavelengths. In a magnet one shift for all transitions is crude, and those within an ion's own shell, which colour many such crystals, are missing. If p, d or f levels of Os form a band edge, spin–orbit coupling mixes them, which can brighten a weak or forbidden transition, though not one that parity forbids, and can shrink the spread between polarisations.", "HSE06 can hold up moments and open a false gap in a compound of a 4d or 5d metal that is really a metal, as many ruthenates and molybdates are.", "The remaining notes are on the crystal's structure and ground state.", "Without a U, the gap in r²SCAN of a compound with moments on an open d shell can be several times too narrow."]}, "run_times": {"this_property": ["HSE06 single point with band energies (20 atoms, 30 k-points, bands at 4 k-points, spin-polarised): 73 s on 16 vCPUs (Intel Xeon).", "r²SCAN single point with independent-particle optics (20 atoms, 128 k-points, 64-point k-mesh for the optics, 165 bands, k·p interpolation between the k-points, spin-polarised): 3.1 min on 16 vCPUs (Intel Xeon).", "r²SCAN single point with independent-particle optics (20 atoms, 128 k-points, 1 k-point for the optics, 54 empty bands, spin-polarised): 57 s on 16 vCPUs (Intel Xeon).", "Together these used 84 vCPU-minutes."]}}